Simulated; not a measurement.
{"formula": "Ag2Zn3Al4", "space_group": "P3m1", "property": "plasma frequency and Fermi velocity", "method": {"name": "r²SCAN", "program": "The DFT code and BoltzTraP2 26.3.1", "known_error": "In our tests on 28 metals, its plasma frequencies missed the measured ones by 13% in the median and were mostly too high, most of all in the magnets Fe and FeSn, at 1.7 and 2.6 times the measured."}, "notes": ["BoltzTraP2 interpolated the bands from 3234 irreducible k-points. The sums over the Fermi surface are at 300 K, without spin–orbit coupling. The plasma frequency is Drude's, unscreened. All electrons are taken to have one mean free path λ, which isn't calculated. Correlations that make electrons heavier are left out."], "structure": {"cell": {"a": 2.848, "c": 20.486}, "sites": [["Ag", "1a", 0, 0, 0], ["Ag", "1a", 0, 0, 0.2165], ["Zn", "1a", 0, 0, 0.4329], ["Zn", "1b", "1/3", "2/3", 0.1074], ["Zn", "1b", "1/3", "2/3", 0.7642], ["Al", "1a", 0, 0, 0.6555], ["Al", "1a", 0, 0, 0.8712], ["Al", "1b", "1/3", "2/3", 0.3267], ["Al", "1b", "1/3", "2/3", 0.5423]], "relaxed_in": "r²SCAN", "starting_structure": "a calculated one from the Alexandria database"}, "values": {"plasma_frequency_eV": 6.84, "rms_fermi_velocity_1e5_m_per_s": 9.92, "resistivity_times_mean_free_path_1e-16_ohm_m2": 11.3, "lowest_plasma_frequency_eV": 6.28, "highest_plasma_frequency_eV": 7.11, "resistivity_times_mean_free_path_along_best_axis_1e-16_ohm_m2": 9.97, "resistivity_times_mean_free_path_along_worst_axis_1e-16_ohm_m2": 15.3}, "ground_state": {"method": "r²SCAN", "program": "dft", "energy_above_hull_meV_per_atom": 92, "magnetic_order": "none"}, "notes_on_the_results": {"notes": ["The plasma frequency is 7.11 eV in the ab plane and 6.28 along c, with a root mean square of 6.84. On their own k-mesh, these sums have 0.29 states per eV and atom at the Fermi level.", "The resistivity times λ is 9.97 × 10⁻¹⁶ Ω m² in the ab plane and 15.3 along c, with a harmonic mean of 11.3."]}, "run_times": {"this_property": ["r²SCAN single point with band energies (9 atoms, 392 k-points, bands at 81 k-points): 36 s on 4 vCPUs (Intel Xeon).", "r²SCAN single point with band energies, 10 runs (9 atoms, 392 k-points): from 7 s (bands at 182 k-points) to 40 s (bands at 1,078 k-points) on 16 vCPUs, summing to 3.5 min.", "BoltzTraP2, band interpolation and Boltzmann transport, 4 runs (9 atoms, 6 bands): from 10 s (415 irreducible k-points) to 18 s (1,106 irreducible k-points) on 4 vCPUs (AMD EPYC), summing to 50 s.", "BoltzTraP2, band interpolation and Boltzmann transport (9 atoms, 6 bands, 3,234 irreducible k-points): 49 s on 32 vCPUs (Intel Xeon).", "Together these used 88 vCPU-minutes."]}}